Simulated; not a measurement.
{"formula": "SrMgInAl2", "space_group": "Imm2", "property": "relaxed structure and formation energy", "method": {"name": "r²SCAN", "program": "dft", "known_error": "On alloys and other crystals with few anions or none in our tests, it missed measured formation enthalpies by 0.05 eV per atom and volumes by 1.5% on average. Its competing phases and elements may have used any of our builds. Put on one zero, their energies agreed within 0.13 meV per atom in nine of ten, but about one magnetic run in fifty ended in another state."}, "notes": ["A learned potential took the relaxation's first steps, and DFT finished it. No distortion of lower symmetry was looked for, except any that an order of spins or orbitals brings, so the crystal may be unstable against one.", "The hull is built from a list of measured and predicted phases of these elements, in the same method. Most of those were relaxed by a learned potential and then loosely by DFT, which in a few left the potential's cell as it was.", "The states at the Fermi level are averaged over about 0.1 eV.", "A label such as Al1 counts that element's sites, in the structure's order.", "Our list of phases has no other structure of this formula, so none was compared."], "structure": {"cell": {"a": 4.485, "b": 4.582, "c": 12.093}, "sites": [["Sr", "2a", 0, 0, 0], ["Mg", "2b", 0, 0.5, 0.258], ["In", "2a", 0, 0, 0.6128], ["Al", "2a", 0, 0, 0.388], ["Al", "2b", 0, 0.5, 0.7582]], "relaxed_in": "r²SCAN", "before_relaxation": {"source": "a calculated one from the Alexandria database", "space_group": "Imm2", "cell": {"a": 4.526, "b": 4.581, "c": 12.12}, "sites": [["Sr", "2a", 0, 0, 0], ["Mg", "2b", 0, 0.5, 0.2588], ["In", "2a", 0, 0, 0.6142], ["Al", "2a", 0, 0, 0.3895], ["Al", "2b", 0, 0.5, 0.7608]]}}, "values": {"formation_energy_eV_per_atom": -0.304, "energy_above_hull_meV_per_atom": 17, "cohesive_energy_eV_per_atom": 2.92, "band_gap_eV": 0.0, "states_at_fermi_level_per_eV_per_atom": 0.25, "unenhanced_sommerfeld_coefficient_mJ_per_K2_per_mol_of_atoms": 0.58, "density_g_per_cm3": 3.75, "volume_Å3_per_atom": 24.85, "magnetic_order": "none", "dimensions_of_bonding": 3, "is_polar": true, "nearest_neighbours_Å": {"In–Al": 2.72, "Al–Al": 2.74, "Mg–Al": 2.78, "Sr–Al": 3.48}, "neighbours": {"Sr": "8 Al (4 at 3.48, 2 at 3.71 and 2 at 3.84 Å), 4 In at 3.48 Å and 4 Mg (2 at 3.69 and 2 at 3.87 Å)", "Mg": "6 Al (2 at 2.78 and 4 at 3.21 Å), 2 In at 2.85 Å and 4 Sr (2 at 3.69 and 2 at 3.87 Å) [distorted cuboctahedron]", "In": "3 Al (1 at 2.72 and 2 at 2.89 Å), 2 Mg at 2.85 Å and 4 Sr at 3.48 Å", "Al1": "1 In at 2.72 Å, 2 Al at 2.74 Å, 2 Mg at 2.78 Å and 4 Sr at 3.48 Å", "Al2": "2 Al at 2.74 Å, 2 In at 2.89 Å, 4 Mg at 3.21 Å and 4 Sr (2 at 3.71 and 2 at 3.84 Å) [distorted cuboctahedron]"}, "lowest_mixture_of_other_formulas": [{"formula": "SrAl4", "space_group": "I4/mmm", "share_of_atoms": 0.5, "formation_energy_eV_per_atom": -0.26, "structure_is_from": "the Materials Project"}, {"formula": "SrMg2In2", "space_group": "I4/mmm", "share_of_atoms": 0.5, "formation_energy_eV_per_atom": -0.382, "structure_is_from": "the Materials Project"}], "energy_above_that_mixture_meV_per_atom": 17}, "notes_on_the_results": {"notes": ["The formation energy is relative to fcc Sr (ferromagnetic in r²SCAN, unlike the real metal; the moments lower that metal by about 8 meV per Sr atom), hcp Mg, tetragonal In and fcc Al.", "No moments survive from a start with parallel spins."]}, "run_times": {"relaxation_and_ground_state": ["The learned potential PET-MAD, first guess at the structure, which DFT may not use (5 atoms): 12 s on 4 vCPUs (Intel Xeon).", "r²SCAN single point, 4 runs (5 atoms): from 6 s (243 k-points, light settings) to 17 s (768 k-points) on 4 vCPUs, summing to 45 s.", "r²SCAN relaxation (5 atoms, 288 k-points, 7 steps): 19 s on 4 vCPUs (AMD EPYC).", "r²SCAN single point with band energies (5 atoms, 432 k-points, bands at 258 k-points): 23 s on 4 vCPUs (AMD EPYC).", "Together these used 6.6 vCPU-minutes."]}}